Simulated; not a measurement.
{"formula": "MnTiSe4", "space_group": "P2/m", "property": "relaxed structure and formation energy", "method": {"name": "r²SCAN+rVV10", "program": "dft", "known_error": "On layered crystals in our tests, it missed measured formation enthalpies by 0.08 eV per atom and volumes by 1.9% on average. Its competing phases and elements may have used any of our builds. Put on one zero, their energies agreed within 0.13 meV per atom in nine of ten, but about one magnetic run in fifty ended in another state."}, "notes": ["A learned potential took the relaxation's first steps, and DFT finished it. No distortion of lower symmetry was looked for, except any that an order of spins or orbitals brings, so the crystal may be unstable against one.", "The hull is built from a list of measured and predicted phases of these elements, in the same method. Most of those were relaxed by a learned potential and then loosely by DFT, which in a few left the potential's cell as it was.", "In our tests the cohesive energies of 22 transition metals missed by 0.4 eV per atom on average, and a compound carries its elements' errors in proportion.", "The states at the Fermi level are averaged over about 0.1 eV.", "A label such as Se1 counts that element's sites, in the structure's order.", "The formation energy is relative to antiferromagnetic δ-Mn (lower in r²SCAN+rVV10 than its usual form), ω-Ti (lower in r²SCAN+rVV10 than its usual form) and trigonal Se.", "Our list of phases has no other structure of this formula, so none was compared.", "Without a U, r²SCAN+rVV10 can turn an insulating sulfide or selenide with moments into a metal, as r²SCAN did GaV₄S₈ in our tests, though most such metals had no gap in HSE06 either.", "r²SCAN+rVV10 can give a metal moments that are too large, or that the real one lacks, and can choose the wrong order."], "caution": "Some of these results are doubtful; see the notes after them.", "values": {"formation_energy_eV_per_atom": -0.968, "energy_above_hull_meV_per_atom": 27, "cohesive_energy_eV_per_atom": 4.17, "band_gap_eV": 0.0, "states_at_fermi_level_per_eV_per_atom": 0.31, "unenhanced_sommerfeld_coefficient_mJ_per_K2_per_mol_of_atoms": 0.72, "density_g_per_cm3": 5.35, "volume_Å3_per_atom": 21.64, "magnetic_order": "ferromagnetic", "kind_of_order_is_decided_in_this_method": false, "net_moment_μB_per_formula_unit": 3.04, "dimensions_of_bonding": 2, "is_polar": false, "nearest_neighbours_Å": {"Mn–Se": 2.49, "Ti–Se": 2.53}, "neighbours": {"Mn": "6 Se (4 at 2.49 and 2 at 2.50 Å) [MnSe₆ octahedron]", "Ti": "6 Se (2 at 2.53 and 4 at 2.55 Å) [TiSe₆ octahedron]", "Se1": "1 Mn at 2.50 Å and 2 Ti at 2.55 Å", "Se2": "2 Mn at 2.49 Å and 1 Ti at 2.53 Å"}, "shortest_distances_of_other_pairs_Å": {"Mn–Ti": 3.52, "Mn–Mn": 3.55, "Ti–Ti": 3.55}, "lowest_mixture_of_other_formulas": [{"formula": "MnSe2", "space_group": "P-3m1", "share_of_atoms": 0.5, "formation_energy_eV_per_atom": -0.685, "structure_is_by_analogy": true}, {"formula": "TiSe2", "space_group": "P-3m1", "share_of_atoms": 0.5, "formation_energy_eV_per_atom": -1.304, "structure_is_from": "the Materials Project"}], "energy_above_that_mixture_meV_per_atom": 27}, "structure": {"cell": {"a": 6.078, "b": 3.547, "c": 6.023, "beta": 90.48}, "sites": [["Mn", "1a", 0, 0, 0], ["Ti", "1e", 0.5, 0.5, 0], ["Se", "2m", 0.3271, 0, 0.7498], ["Se", "2n", 0.161, 0.5, 0.242]], "relaxed_in": "r²SCAN+rVV10", "before_relaxation": {"source": "a calculated one, made by putting other elements into a structure from the Materials Project or the Crystallography Open Database and relaxing it with the learned potential PET-OMat", "space_group": "P2/m", "cell": {"a": 6.021, "b": 3.524, "c": 6.407, "beta": 90.15}, "sites": [["Mn", "1a", 0, 0, 0], ["Ti", "1e", 0.5, 0.5, 0], ["Se", "2m", 0.326, 0, 0.7596], ["Se", "2n", 0.1567, 0.5, 0.2311]]}}, "notes_on_the_results": {"notes": ["Through its 6 Se, Mn shares edges with 2 Mn and 4 Ti. Through its 6 Se, Ti shares edges with 4 Mn and 2 Ti.", "The strongest bonds, judged by their lengths, form layers, and the shortest contact between those is Se–Se at 3.67 Å.", "The MnSe₂ in the mixture lies 50 meV per atom below a measured form, which is in space group Pa-3 (COD 1010097).", "The magnetic order is undecided, since the lowest states are too close to rank with confidence."]}, "run_times": {"relaxation_and_ground_state": ["r²SCAN+rVV10 single point, 7 runs (spin-polarised): from 6 s (6 atoms, 72 k-points) to 22 s (6 atoms, 250 k-points, light settings) on 4 vCPUs, summing to 98 s.", "r²SCAN+rVV10 single point, 8 runs (spin-polarised, light settings): from 9 s (12 atoms, 120 k-points) to 38 s (24 atoms, 64 k-points) on 16 vCPUs, summing to 2.5 min.", "r²SCAN+rVV10 relaxation, 7 runs (spin-polarised): from 22 s (12 atoms, 384 k-points, 5 steps) to 65 s (24 atoms, 192 k-points, 2 steps) on 16 vCPUs, summing to 4.8 min.", "r²SCAN+rVV10 relaxation (6 atoms, 672 k-points, spin-polarised, 6 steps): 5 s on one H100 GPU.", "r²SCAN+rVV10 single point with band energies (6 atoms, 768 k-points, bands at 452 k-points, spin-polarised): 55 s on 4 vCPUs (AMD EPYC).", "Together these used 2.1 vCPU-hours and 5 s of an H100."]}}